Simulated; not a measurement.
{"formula": "C20H10O4", "space_group": "P-1", "property": "orbital make-up of the electronic states", "method": {"name": "r²SCAN+rVV10, with Löwdin's projections of the states", "program": "our DFT code", "known_error": "In our tests on 61 crystals, our DFT code and VASP agreed within 0.05 eV on a centre and 1 point on a share nine times in ten, but another choice of orbitals often changes a share by 10 to 60% of itself, and typically moves a centre by 0.1 eV, or by 0.3 for an early metal's d and 0.7 for a metal's p."}, "notes": ["Our DFT code projects the states on free atoms' orbitals, made orthogonal by Löwdin's method, and our own script averages over energy, so counts and shares are approximate.", "A shell's centre is the mean energy of the middle 80% of its filled states, over all its element's atoms, and its marks are the means around their 10% and 90% points. Its count includes its share of the bonds, so a formally empty shell has one too.", "What a shell has below the lowest energy that is counted, as in the 2s bands of N, O and F, is left out, so its count can be short.", "Energies are from the valence-band top, and states are counted down to −12 eV. A shell may have gaps between its marks, so its centre is a mean and needn't be a level. Weight in a distant band can pull a mark far out, and the centre too.", "The shares of the highest filled and the lowest empty state are means over any states that are degenerate with them. Those within 0.3 eV can differ, since a flatter band nearby can outweigh that state.", "The rest of the states lies in shells that aren't named, such as most elements' outer s, or in no orbital, as between the atoms."], "caution": "The crystal's structure or ground state is in some doubt; see the notes after the results.", "structure": {"cell": {"a": 7.792, "b": 8.319, "c": 11.519, "alpha": 79.31, "beta": 79.3, "gamma": 69.03}, "sites": [["C", "2i", 0.0287, 0.2346, 0.3153], ["C", "2i", 0.0684, 0.7838, 0.439], ["C", "2i", 0.0949, 0.2496, 0.5102], ["C", "2i", 0.1353, 0.7975, 0.6361], ["C", "2i", 0.1423, 0.2479, 0.3884], ["C", "2i", 0.1635, 0.5192, 0.1295], ["C", "2i", 0.1782, 0.8094, 0.5124], ["C", "2i", 0.1957, 0.5378, -0.0006], ["C", "2i", 0.2076, 0.3074, 0.5689], ["C", "2i", 0.2481, 0.3338, 0.19], ["C", "2i", 0.2549, 0.97, 0.9815], ["C", "2i", 0.2925, 0.9903, 0.8573], ["C", "2i", 0.302, 0.2875, 0.317], ["C", "2i", 0.3338, 0.3788, 0.5061], ["C", "2i", 0.329, 0.418, 0.9368], ["C", "2i", 0.3674, 0.4016, 0.3759], ["C", "2i", 0.3752, 0.8439, 0.055], ["C", "2i", 0.4154, 0.2339, 0.119], ["C", "2i", 0.463, 0.8828, 0.8078], ["C", "2i", 0.4562, 0.2644, 0.9965], ["H", "2i", 0.1131, 0.7824, 0.3443], ["H", "2i", 0.1105, 0.6579, 0.954], ["H", "2i", 0.1245, 0.0537, 0.0222], ["H", "2i", 0.1789, 0.3059, 0.6647], ["H", "2i", 0.2271, 0.8101, 0.6911], ["H", "2i", 0.1915, 0.0848, 0.8041], ["H", "2i", 0.3045, 0.8354, 0.4721], ["H", "2i", 0.3353, 0.8264, 0.1506], ["H", "2i", 0.3512, 0.4422, 0.8403], ["H", "2i", 0.4053, 0.4332, 0.552], ["O", "2i", 0.0667, 0.6373, 0.1865], ["O", "2i", 0.0916, 0.2626, 0.1976], ["O", "2i", 0.4505, 0.4957, 0.3172], ["O", "2i", 0.4738, 0.1265, 0.3101]], "relaxed_in": "r²SCAN+rVV10", "starting_structure": "a measured one from the Crystallography Open Database"}, "values": {"filled_shells": {"C 2p": {"electrons_per_atom": 2.7, "centre_eV": -5.11, "lower_mark_eV": -9.8, "upper_mark_eV": -1.0}, "H 1s": {"electrons_per_atom": 0.7, "centre_eV": -5.86, "lower_mark_eV": -9.9, "upper_mark_eV": -3.3}, "O 2p": {"electrons_per_atom": 4.5, "centre_eV": -4.3, "lower_mark_eV": -8.3, "upper_mark_eV": -0.7}}, "shares_within_0.3_eV_of_the_valence_band_top_percent": {"C 2p": 64, "O 2p": 33, "the rest": 2}, "shares_within_0.3_eV_of_the_conduction_band_bottom_percent": {"C 2p": 75, "O 2p": 20, "the rest": 4}, "shares_of_the_highest_filled_state_percent": {"C 2p": 74, "O 2p": 25, "the rest": 2}, "shares_of_the_lowest_empty_state_percent": {"C 2p": 77, "O 2p": 18, "H 1s": 1, "the rest": 4}}, "ground_state": {"method": "r²SCAN+rVV10", "program": "our DFT code", "energy_above_hull_meV_per_atom": 311, "magnetic_order": "none"}, "notes_on_the_results": {"notes": ["The remaining notes are on the crystal's structure and ground state.", "In our tests on crystals of molecules, so narrow a gap in r²SCAN+rVV10 was typically 25 to 40% narrower than HSE06's, which may itself be too narrow."]}, "run_times": {"this_property": ["Our DFT code, r²SCAN+rVV10 single point with density of states (68 atoms, 48 k-points, 320-point k-mesh for the density of states): 5.4 min on 16 vCPUs (AMD EPYC)."]}}